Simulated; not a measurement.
{"formula": "Zn3In2S6", "space_group": "P3m1", "property": "relaxed structure and ground state", "method": {"name": "vdW-DF3-opt2", "program": "VASP 6.6.1", "in_general": "The crystal is relaxed with density functional theory in VASP, a plane-wave PAW code, using vdW-DF3-opt2, a nonlocal van der Waals functional, with spin. DFT starts from a learned potential's guess (PET-MAD or PET-OMat) where that lies near the starting structure, and from the starting structure too where the guess goes far. A few collinear magnetic orders are tried wherever a moment survives, and the relaxation keeps the starting symmetry unless such an order lowers it. All this is at 0 K, for perfectly ordered crystals, without zero-point energy, spin–orbit coupling or a Hubbard U. VASP gives the energies, forces and stresses, and our own optimiser moves the atoms and the cell, with the stress corrected for the finite cutoff."}, "values": {"volume_Å3_per_atom": 21.58, "density_g_per_cm3": 4.32, "formation_energy_eV_per_atom": -0.679, "band_gap_eV": 0.0, "magnetic_order": "none"}, "structure": {"cell": {"a": 3.872, "c": 18.278}, "sites": [["Zn", "1a", 0, 0, 0], ["Zn", "1a", 0, 0, 0.4224], ["Zn", "1b", "1/3", "2/3", 0.5902], ["In", "1b", "1/3", "2/3", 0.1846], ["In", "1c", "2/3", "1/3", 0.7961], ["S", "1a", 0, 0, 0.2421], ["S", "1a", 0, 0, 0.5558], ["S", "1a", 0, 0, 0.8763], ["S", "1b", "1/3", "2/3", 0.0459], ["S", "1b", "1/3", "2/3", 0.3841], ["S", "1b", "1/3", "2/3", 0.7233]], "relaxed_in": "vdW-DF3-opt2", "starting_structure": "a calculated one from the Materials Project", "before_relaxation": {"space_group": "P3m1", "cell": {"a": 3.906, "c": 18.784}, "sites": [["Zn", "1a", 0, 0, 0], ["Zn", "1a", 0, 0, 0.4266], ["Zn", "1b", "1/3", "2/3", 0.5981], ["In", "1b", "1/3", "2/3", 0.1764], ["In", "1c", "2/3", "1/3", 0.8028], ["S", "1a", 0, 0, 0.2313], ["S", "1a", 0, 0, 0.5636], ["S", "1a", 0, 0, 0.8804], ["S", "1b", "1/3", "2/3", 0.0429], ["S", "1b", "1/3", "2/3", 0.3894], ["S", "1b", "1/3", "2/3", 0.7323]]}}, "notes_on_the_results": {"notes": ["Relaxed Zn₃In₂S₆: space group P3m1, 11 atoms in the primitive cell, 21.58 Å³ per atom, 4.32 g/cm³", "Neighbours: Zn1, Zn2 and Zn3 have 4 S at 2.26 to 2.44 Å [ZnS₄ tetrahedron, angles 106 to 113°]. In1 has 4 S (3 at 2.47 and 1 at 2.54 Å) [InS₄ tetrahedron, angles 103 to 115°]. In2 has 6 S (3 at 2.60 and 3 at 2.67 Å) [InS₆ octahedron, angles 85 to 96°]. S1 has 3 In at 2.47 Å. S2 has 4 Zn (3 at 2.32 and 1 at 2.44 Å). S3 and S6 have 1 Zn at 2.26 to 2.43 Å and 3 In at 2.60 to 2.67 Å. S4 has 3 Zn at 2.39 Å and 1 In at 2.54 Å. S5 has 3 Zn at 2.34 Å. The shortest Zn–Zn distance is 3.80 Å and In–In 3.87 Å.", "The strongest bonds, judged by their lengths, form layers, and the shortest contact between those is Zn–S at 3.30 Å.", "DFT ends in this structure both from the starting structure and from a learned potential's guess.", "Formation energy: −0.679 eV per atom, from hcp Zn (space group P6_3/mmc), tetragonal In (space group I4/mmm) and orthorhombic S₈ (space group Fddd).", "Magnetism: no moments. No lower state came from starting with parallel spins.", "Band gap (vdW-DF3-opt2): none, or under 0.05 eV, as the valence and conduction bands touch or nearly do. They are at most 0.02 eV apart, and the search goes no further. The density of states at the Fermi level, averaged over about 0.1 eV, is under 0.02 per eV per atom."]}, "run_times": {"this_calculation": ["VASP, vdW-DF3-opt2 single point, 4 runs (11 atoms, light settings): from 37 s (25 k-points, spin-polarised) to 86 s (144 k-points, spin-polarised) on 16 vCPUs (AMD EPYC), summing to 3.7 min.", "The learned potential PET-OMat, finite-difference Hessian to precondition DFT's relaxation, 3 runs (11 atoms): 7 to 8 s each on 4 vCPUs (AMD EPYC), summing to 23 s.", "VASP, vdW-DF3-opt2 relaxation, 3 runs (11 atoms): from 3.2 min (36 k-points, 5 steps) to 5.0 min (300 k-points, 3 steps) on 16 vCPUs (AMD EPYC), summing to 12 min.", "VASP, vdW-DF3-opt2 single point with band energies (11 atoms, 225 k-points, bands at 271 k-points): 6.0 min on 16 vCPUs (Intel Xeon).", "Together these used 5.9 vCPU-hours."]}}